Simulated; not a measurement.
{"formula": "DyMnCu4P3", "space_group": "Pnma", "property": "magnetic ground state among collinear orders", "method": {"name": "r²SCAN", "program": "our DFT code", "known_error": "On metals of V to Ni other than oxides and halides in our tests, it told rightly whether a magnet has a net moment or is an antiferromagnet in 82 of 96, made strong magnets' net moments 14% too large on average, and gave moments to 13 of 22 that have no magnetic order. Its competing phases and elements may have used any of our builds. Put on one zero, their energies agreed within 0.13 meV per atom in nine of ten, but about one magnetic run in fifty ended in another state."}, "notes": ["The moments are spins alone, and a site's is that within a sphere whose radius is about 0.4 of its atom's shortest bond.", "A label such as Cu1 counts that element's sites, in the structure's order.", "Dy is calculated as trivalent, with its 4f electrons held in the core, so their moment and levels are left out. Its PAW file is pslibrary's, regenerated with an added f projector that was set by agreement with VASP.", "Plain r²SCAN's moments in the antiferromagnetic metals that we tested were about right where the measured ones are large, but 1 to 2 μB too high where those are about 2 μB or less. Plain r²SCAN also gives moments, small or large, to many metals that have no magnetic order."], "caution": "Some of these results are doubtful; see the notes after them.", "values": {"magnetic_order_without_4f_moments": "antiferromagnetic", "kind_of_order_is_decided_in_this_method": true, "net_moment_without_4f_moments_μB_per_formula_unit": 0.0, "site_moments_without_4f_moments_μB": {"Mn": [3.89, -3.89], "Cu1": [0.04, -0.04]}, "list_of_orders": [{"order": "the ground state's order (spins opposed in none of the Mn–Mn pairs at 3.77 Å, all at 4.90 Å, none at 6.38 Å and all at 6.60 Å)", "energy_meV_per_magnetic_atom": -95}, {"order": "spins opposed in none of the Mn–Mn pairs at 3.77 Å, all at 4.90 Å, all at 6.38 Å and all at 6.60 Å", "energy_meV_per_magnetic_atom": -92}, {"order": "spins opposed in none of the Mn–Mn pairs at 3.77 Å, all at 4.90 Å, half at 6.38 Å and all at 6.60 Å", "energy_meV_per_magnetic_atom": -90}, {"order": "spins opposed in none of the Mn–Mn pairs at 3.77 Å, all at 4.90 Å, half at 6.38 Å and none at 6.60 Å", "energy_meV_per_magnetic_atom": -85}, {"order": "spins opposed in all of the Mn–Mn pairs at 3.77 Å, half at 4.90 Å, all at 6.38 Å and half at 6.60 Å", "energy_meV_per_magnetic_atom": -59}, {"order": "parallel spins", "energy_meV_per_magnetic_atom": 0}]}, "structure": {"cell": {"a": 12.558, "b": 3.77, "c": 10.82}, "sites": [["Dy", "4c", 0.2083, 0.25, 0.0793], ["Mn", "4c", 0.4814, 0.25, 0.2076], ["Cu", "4c", 0.1785, 0.25, 0.7837], ["Cu", "4c", 0.1958, 0.25, 0.3702], ["Cu", "4c", 0.4351, 0.25, 0.96], ["Cu", "4c", 0.4942, 0.25, 0.5881], ["P", "4c", 0.1217, 0.25, 0.5783], ["P", "4c", 0.3708, 0.25, 0.7559], ["P", "4c", 0.3852, 0.25, 0.4047]], "relaxed_in": "r²SCAN", "starting_structure": "a calculated one from the Materials Project"}, "ground_state": {"method": "r²SCAN", "program": "our DFT code", "energy_above_hull_meV_per_atom": 0}, "notes_on_the_results": {"notes": ["By their coarse meshes of k-points, the list's energies can be several meV off.", "Spins are parallel out to 3.77 Å, and opposed in all of the Mn–Mn pairs at 4.89 Å and in none at 6.35 Å. The spins form alternating (010) layers, 1.9 Å apart.", "This is the lowest state found from 12 collinear starts. The list's distances and energies, per Mn, are from rougher runs with fewer k-points, on the structure relaxed from parallel spins. With the two compared states relaxed and with the full k-points, this state lies 100 meV per Mn below parallel spins. The list leaves out further states, from −55 up.", "The ground state's bands, in r²SCAN, touch or overlap only slightly, and that functional can close a real gap."]}}